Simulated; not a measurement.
{"material": "amorphous Si₀.₇Hf₀.₃O₂ on Si", "family": "amorphous insulators on silicon, germanium and other cubic channels", "design": {"channel": "Si", "host": "Si", "guest": "Hf", "share": 0.3, "nitrogen": 0}, "what": "one periodic stack of amorphous Si₀.₇Hf₀.₃O₂ and Si(001), with two interfaces", "formula": "Hf12O96Si116", "method": "A stack is periodic, with two abrupt interfaces on Si(001), and has no native oxide, interlayer, hydrogen or fixed charge. The insulator has just enough extra anions to take the electrons of the faces' cut bonds. The insulator was melted and quenched between the faces by the learned potential PET-MAD, with every mass set to 25 u, under restraints that keep the channel whole, its back bonds free of anions, the anions apart and the film unpolarised. Then r²SCAN relaxed it for up to about eight steps at one k-point, with the channel's inner planes held, and lined up the two sides by the potentials at their atoms. The insulator's edges are medians over 6 cells of the glass alone, which PET-MAD quenched and r²SCAN relaxed. They are from PBE0 with 1/ε∞ of exact exchange, in one snapshot of PET-MAD's zero-point and 300 K vibrations. The channel's edges are HSE06's at r²SCAN's lattice, with the valence edge raised as spin–orbit coupling raises r²SCAN's. The code is our DFT code, but for the channel's lattice and spin–orbit shift and the glass's ε∞, which are VASP's.", "check_against_measurements": {"summary": "This method failed its check, against internal photoemission from one group on 12 channels and photoemission from seven groups on silicon. Between channels, a change in the insulator's conduction edge over the channel's valence edge was 0.68 eV off (root mean square), where 0.5 was allowed and predicting no change gives 0.70. A change of insulator was 0.69 eV off for electrons, against 0.64, and 0.87 for holes, against 0.92. Without silica, both were about twice as far off as predicting no change. Against internal photoemission, the conduction edges of insulators other than silica lay 0.5 eV too low on silicon, on average, and 0.5 eV too high on germanium. Barriers for holes were 0.7 eV too high on average, and Al₂O₃'s and HfO₂'s on silicon 0.9 to 2.3 eV too high. Nine of the alloy channels weren't compared, SiGe among them. The channel's gap, which the barrier for electrons subtracts, is unchecked, as are the density, the permittivity and the bonds.", "properties": {}}, "caveats": ["The potential feels no long-range field, and it sets where the ions near the interface end up, and so the interface's dipole. Melting eight pairs again in r²SCAN moved their mean barriers by up to 0.7 eV, and the standard errors leave that out.", "A stack has a gap if r²SCAN gives it over 0.3 eV at its one k-point. The others are averaged in, and the mean is unsound if they are the majority.", "By our own rule, a cell is partly crystallised if its cations' strongest Bragg peak is over half a perfect crystal's. Glassy ones have 0.15 to 0.4 of it, and some lie between.", "The hybrid's gaps of these glasses can miss those of real films by about 2 eV either way. Silica's is 9.9 eV against a measured 8.9 (Afanas'ev and Stesmans, 2000)."], "against_photoemission": "This very pair wasn't compared. In the check's Si₀.₆Hf₀.₄O₂ on Si, the insulator's conduction edge over the channel's valence edge is 0.28 eV above one group's measured value, and the barrier for holes is 1.22 eV above one group's measured value. This design may miss by another amount.", "this_stack": {"electron_barrier_ev": 2.638, "hole_barrier_ev": 4.692, "r2scan_gap_at_one_k_point_ev": 0.199}, "mean_of_all_stacks": {"electron_barrier_ev": 2.41, "hole_barrier_ev": 4.919, "percent_with_a_gap": 90.0}, "partly_crystallised": false, "strongest_bragg_peak_of_the_cations": 0.223, "mean_atom_of_the_channel_faces": {"bonds_to_insulator_anions": 2.0, "bonds_to_insulator_cations": 0.0, "bonds_along_the_face": 0.0, "share_with_under_four_bonds": 0.062}, "largest_force_left_ev_angstrom": 0.652, "quench_ps": 13.8, "structure_from_learned_potential": {"lattice_angstrom": [[10.88, 0.0, 0.0], [0.0, 10.88, 0.0], [0.0, 0.0, 31.295]], "sites_fractional": [["Si", 0.0304, 0.0236, 0.4407], ["Si", 0.2688, 0.2873, 0.4419], ["Si", 0.9461, 0.453, 0.4293], ["Si", 0.2823, 0.7578, 0.4413], ["Si", 0.548, 0.0422, 0.4412], ["Si", 0.7548, 0.2425, 0.4236], ["Si", 0.5192, 0.4312, 0.4473], ["Si", 0.7407, 0.7707, 0.4308], ["Si", 0.1197, 0.3712, 0.3945], ["Si", 0.3782, 0.1319, 0.4004], ["Si", 0.1402, 0.8776, 0.3992], ["Si", 0.3503, 0.6352, 0.385], ["Si", 0.6242, 0.3691, 0.3865], ["Si", 0.8886, 0.1114, 0.3904], ["Si", 0.6165, 0.891, 0.3892], ["Si", 0.8649, 0.625, 0.3944], ["Si", 0.0012, 0.2476, 0.3478], ["Si", 0.2569, 0.0031, 0.3521], ["Si", 0.0059, 0.7512, 0.353], ["Si", 0.2405, 0.4929, 0.3474], ["Si", 0.493, 0.2441, 0.3479], ["Si", 0.7528, 0.9999, 0.3464], ["Si", 0.4971, 0.7512, 0.3479], ["Si", 0.7488, 0.5014, 0.3472], ["Si", 0.125, 0.125, 0.3042], ["Si", 0.375, 0.375, 0.3042], ["Si", 0.125, 0.625, 0.3042], ["Si", 0.375, 0.875, 0.3042], ["Si", 0.625, 0.125, 0.3042], ["Si", 0.875, 0.375, 0.3042], ["Si", 0.625, 0.625, 0.3042], ["Si", 0.875, 0.875, 0.3042], ["Si", 0.0, 0.0, 0.2607], ["Si", 0.25, 0.25, 0.2607], ["Si", 0.0, 0.5, 0.2607], ["Si", 0.25, 0.75, 0.2607], ["Si", 0.5, 0.0, 0.2607], ["Si", 0.75, 0.25, 0.2607], ["Si", 0.5, 0.5, 0.2607], ["Si", 0.75, 0.75, 0.2607], ["Si", 0.125, 0.375, 0.2173], ["Si", 0.375, 0.125, 0.2173], ["Si", 0.125, 0.875, 0.2173], ["Si", 0.375, 0.625, 0.2173], ["Si", 0.625, 0.375, 0.2173], ["Si", 0.875, 0.125, 0.2173], ["Si", 0.625, 0.875, 0.2173], ["Si", 0.875, 0.625, 0.2173], ["Si", 0.0, 0.25, 0.1738], ["Si", 0.25, 0.0, 0.1738], ["Si", 0.0, 0.75, 0.1738], ["Si", 0.25, 0.5, 0.1738], ["Si", 0.5, 0.25, 0.1738], ["Si", 0.75, 0.0, 0.1738], ["Si", 0.5, 0.75, 0.1738], ["Si", 0.75, 0.5, 0.1738], ["Si", 0.125, 0.125, 0.1304], ["Si", 0.375, 0.375, 0.1304], ["Si", 0.125, 0.625, 0.1304], ["Si", 0.375, 0.875, 0.1304], ["Si", 0.625, 0.125, 0.1304], ["Si", 0.875, 0.375, 0.1304], ["Si", 0.625, 0.625, 0.1304], ["Si", 0.875, 0.875, 0.1304], ["Si", 0.9951, 0.9997, 0.0877], ["Si", 0.2534, 0.2511, 0.0877], ["Si", 0.0005, 0.5028, 0.0888], ["Si", 0.246, 0.7562, 0.0848], ["Si", 0.4948, 0.0009, 0.083], ["Si", 0.7463, 0.2538, 0.0897], ["Si", 0.4985, 0.5033, 0.0857], ["Si", 0.7456, 0.7546, 0.0848], ["Si", 0.1327, 0.3829, 0.0471], ["Si", 0.3642, 0.1321, 0.0388], ["Si", 0.1158, 0.8852, 0.0407], ["Si", 0.3699, 0.6257, 0.0416], ["Si", 0.6325, 0.3798, 0.0446], ["Si", 0.8644, 0.1253, 0.0478], ["Si", 0.6233, 0.8774, 0.037], ["Si", 0.8778, 0.6265, 0.0452], ["Si", 0.9993, 0.254, 0.013], ["Si", 0.1952, 0.0468, 0.9969], ["Si", 0.0112, 0.734, 0.9999], ["Si", 0.2198, 0.5253, 0.9977], ["Si", 0.5141, 0.2508, 0.0022], ["Si", 0.7214, 0.0426, 0.9981], ["Si", 0.4929, 0.7439, 0.9966], ["Si", 0.7989, 0.4647, 0.0044], ["O", 0.4152, 0.7412, 0.7317], ["O", 0.2949, 0.8267, 0.8907], ["O", 0.9959, 0.981, 0.4899], ["Si", 0.9474, 0.9828, 0.8532], ["Si", 0.4524, 0.3669, 0.6945], ["O", 0.5648, 0.6381, 0.9675], ["O", 0.5677, 0.8624, 0.6754], ["O", 0.1517, 0.6387, 0.7514], ["O", 0.409, 0.6103, 0.8939], ["O", 0.3037, 0.1315, 0.8517], ["O", 0.2285, 0.2946, 0.4933], ["Si", 0.7441, 0.4907, 0.585], ["O", 0.5812, 0.3792, 0.4908], ["O", 0.3776, 0.3916, 0.4429], ["Si", 0.9163, 0.645, 0.5473], ["Si", 0.2445, 0.7985, 0.6169], ["Si", 0.3084, 0.6909, 0.8693], ["O", 0.9622, 0.6669, 0.5973], ["Si", 0.8542, 0.0745, 0.6826], ["O", 0.6618, 0.7416, 0.4751], ["O", 0.7705, 0.5184, 0.9554], ["O", 0.273, 0.5625, 0.5554], ["O", 0.2165, 0.416, 0.7864], ["O", 0.1789, 0.6711, 0.6289], ["Si", 0.2024, 0.3091, 0.6617], ["O", 0.6207, 0.4185, 0.5714], ["Si", 0.8831, 0.2666, 0.556], ["O", 0.0858, 0.0179, 0.8392], ["O", 0.2631, 0.9608, 0.7891], ["O", 0.1741, 0.1701, 0.6466], ["Si", 0.175, 0.4776, 0.9003], ["O", 0.0197, 0.5476, 0.5342], ["O", 0.465, 0.6873, 0.5234], ["O", 0.5794, 0.4188, 0.6745], ["Si", 0.8777, 0.8962, 0.4993], ["Si", 0.8841, 0.7447, 0.9088], ["O", 0.4435, 0.0126, 0.9164], ["Si", 0.3445, 0.9123, 0.9297], ["O", 0.3019, 0.7993, 0.5691], ["O", 0.9032, 0.6085, 0.8913], ["O", 0.3925, 0.4757, 0.7228], ["Hf", 0.6199, 0.0428, 0.5416], ["O", 0.9094, 0.3653, 0.9929], ["O", 0.765, 0.8175, 0.7538], ["Si", 0.7887, 0.1291, 0.9111], ["O", 0.2281, 0.9838, 0.9514], ["O", 0.7256, 0.5539, 0.6308], ["Si", 0.8762, 0.911, 0.7658], ["O", 0.4804, 0.1882, 0.7996], ["O", 0.25, 0.4794, 0.948], ["O", 0.6584, 0.1493, 0.4501], ["O", 0.6866, 0.1459, 0.7601], ["O", 0.3394, 0.707, 0.8174], ["O", 0.401, 0.8241, 0.967], ["O", 0.6107, 0.1415, 0.9896], ["Hf", 0.3182, 0.5758, 0.7672], ["O", 0.7334, 0.7431, 0.9195], ["O", 0.7812, 0.828, 0.6353], ["O", 0.6716, 0.1041, 0.8816], ["Hf", 0.0812, 0.0811, 0.605], ["Si", 0.1174, 0.2024, 0.5071], ["O", 0.9002, 0.6152, 0.7553], ["Si", 0.5392, 0.1425, 0.7537], ["O", 0.2409, 0.7152, 0.4897], ["Si", 0.5183, 0.7066, 0.4759], ["O", 0.7456, 0.235, 0.535], ["O", 0.4467, 0.4663, 0.8078], ["O", 0.3491, 0.3325, 0.6592], ["Si", 0.6253, 0.5594, 0.6692], ["O", 0.9852, 0.3059, 0.7728], ["Hf", 0.4185, 0.8789, 0.7813], ["O", 0.1121, 0.1416, 0.458], ["O", 0.5072, 0.9346, 0.8309], ["O", 0.1518, 0.1181, 0.5476], ["O", 0.9225, 0.7741, 0.5234], ["O", 0.7764, 0.5946, 0.5492], ["O", 0.4706, 0.3383, 0.963], ["O", 0.0018, 0.8291, 0.7699], ["Si", 0.1279, 0.3127, 0.7618], ["O", 0.0476, 0.4072, 0.9016], ["O", 0.7186, 0.0428, 0.665], ["O", 0.6253, 0.5165, 0.8949], ["Si", 0.6644, 0.9201, 0.6417], ["Si", 0.6696, 0.6138, 0.9317], ["Hf", 0.8652, 0.4254, 0.8971], ["Si", 0.4554, 0.7676, 0.6809], ["O", 0.6806, 0.6297, 0.7958], ["O", 0.1272, 0.896, 0.6148], ["O", 0.9897, 0.2757, 0.5192], ["O", 0.8607, 0.9814, 0.8109], ["O", 0.5116, 0.5799, 0.449], ["O", 0.4923, 0.3008, 0.8693], ["O", 0.8595, 0.3937, 0.5829], ["Si", 0.0202, 0.7007, 0.7433], ["O", 0.1791, 0.6124, 0.8775], ["O", 0.9551, 0.0052, 0.6515], ["O", 0.5285, 0.9917, 0.49], ["O", 0.9297, 0.8513, 0.8768], ["O", 0.3412, 0.8283, 0.6544], ["O", 0.9244, 0.1618, 0.5886], ["Si", 0.7583, 0.667, 0.7535], ["O", 0.132, 0.3995, 0.6286], ["O", 0.8875, 0.0155, 0.7294], ["O", 0.4854, 0.2425, 0.7201], ["O", 0.7802, 0.9704, 0.5266], ["Hf", 0.9598, 0.8096, 0.6399], ["Hf", 0.1225, 0.5398, 0.5895], ["Si", 0.6102, 0.3125, 0.5356], ["O", 0.6911, 0.6205, 0.7103], ["O", 0.6005, 0.9579, 0.5965], ["Hf", 0.6402, 0.4653, 0.8157], ["O", 0.4893, 0.0064, 0.744], ["O", 0.1553, 0.3213, 0.7113], ["O", 0.092, 0.1563, 0.987], ["Hf", 0.5031, 0.0897, 0.863], ["O", 0.7905, 0.3936, 0.8421], ["O", 0.8448, 0.352, 0.447], ["Hf", 0.4493, 0.4338, 0.9095], ["Si", 0.3184, 0.6887, 0.5343], ["O", 0.1967, 0.1947, 0.7865], ["O", 0.5243, 0.1999, 0.5479], ["O", 0.8444, 0.8638, 0.4499], ["Hf", 0.3489, 0.3088, 0.8222], ["O", 0.95, 0.774, 0.9549], ["O", 0.999, 0.7397, 0.6937], ["O", 0.503, 0.6409, 0.6587], ["O", 0.1165, 0.6307, 0.9892], ["O", 0.8018, 0.2706, 0.9246], ["Hf", 0.8151, 0.2696, 0.7506], ["O", 0.9114, 0.0925, 0.8848], ["O", 0.2805, 0.3921, 0.8771], ["Si", 0.2083, 0.0691, 0.8177], ["O", 0.6977, 0.3997, 0.7612], ["O", 0.427, 0.8026, 0.4507], ["O", 0.8604, 0.2208, 0.6916], ["O", 0.7877, 0.032, 0.952]]}, "structure_after_r2scan": {"lattice_angstrom": [[10.88, 0.0, 0.0], [0.0, 10.88, 0.0], [0.0, 0.0, 31.295]], "sites_fractional": [["Si", 0.0291, 0.0149, 0.4388], ["Si", 0.2656, 0.2873, 0.4386], ["Si", 0.9492, 0.4558, 0.4437], ["Si", 0.2794, 0.747, 0.44], ["Si", 0.5489, 0.0387, 0.439], ["Si", 0.7563, 0.2399, 0.4226], ["Si", 0.52, 0.4302, 0.4438], ["Si", 0.7425, 0.7561, 0.4286], ["Si", 0.1105, 0.3775, 0.3955], ["Si", 0.3764, 0.1278, 0.4002], ["Si", 0.1384, 0.8697, 0.3971], ["Si", 0.3635, 0.623, 0.3877], ["Si", 0.6274, 0.3647, 0.384], ["Si", 0.8895, 0.1083, 0.3893], ["Si", 0.6196, 0.8859, 0.3888], ["Si", 0.8702, 0.6097, 0.3942], ["Si", 0.0036, 0.2485, 0.348], ["Si", 0.256, 0.0007, 0.3515], ["Si", 0.9991, 0.7454, 0.352], ["Si", 0.2397, 0.4903, 0.3483], ["Si", 0.4909, 0.2413, 0.3476], ["Si", 0.7524, 0.9987, 0.3459], ["Si", 0.4968, 0.75, 0.3478], ["Si", 0.7497, 0.5023, 0.3461], ["Si", 0.125, 0.125, 0.3042], ["Si", 0.375, 0.375, 0.3042], ["Si", 0.125, 0.625, 0.3042], ["Si", 0.375, 0.875, 0.3042], ["Si", 0.625, 0.125, 0.3042], ["Si", 0.875, 0.375, 0.3042], ["Si", 0.625, 0.625, 0.3042], ["Si", 0.875, 0.875, 0.3042], ["Si", 0.0, 0.0, 0.2607], ["Si", 0.25, 0.25, 0.2607], ["Si", 0.0, 0.5, 0.2607], ["Si", 0.25, 0.75, 0.2607], ["Si", 0.5, 0.0, 0.2607], ["Si", 0.75, 0.25, 0.2607], ["Si", 0.5, 0.5, 0.2607], ["Si", 0.75, 0.75, 0.2607], ["Si", 0.125, 0.375, 0.2173], ["Si", 0.375, 0.125, 0.2173], ["Si", 0.125, 0.875, 0.2173], ["Si", 0.375, 0.625, 0.2173], ["Si", 0.625, 0.375, 0.2173], ["Si", 0.875, 0.125, 0.2173], ["Si", 0.625, 0.875, 0.2173], ["Si", 0.875, 0.625, 0.2173], ["Si", 0.0, 0.25, 0.1738], ["Si", 0.25, 0.0, 0.1738], ["Si", 0.0, 0.75, 0.1738], ["Si", 0.25, 0.5, 0.1738], ["Si", 0.5, 0.25, 0.1738], ["Si", 0.75, 0.0, 0.1738], ["Si", 0.5, 0.75, 0.1738], ["Si", 0.75, 0.5, 0.1738], ["Si", 0.125, 0.125, 0.1304], ["Si", 0.375, 0.375, 0.1304], ["Si", 0.125, 0.625, 0.1304], ["Si", 0.375, 0.875, 0.1304], ["Si", 0.625, 0.125, 0.1304], ["Si", 0.875, 0.375, 0.1304], ["Si", 0.625, 0.625, 0.1304], ["Si", 0.875, 0.875, 0.1304], ["Si", 0.9957, 0.9993, 0.0871], ["Si", 0.2537, 0.2512, 0.0873], ["Si", 0.002, 0.502, 0.0886], ["Si", 0.2477, 0.7547, 0.0848], ["Si", 0.4948, 0.0008, 0.0825], ["Si", 0.748, 0.2518, 0.0893], ["Si", 0.5011, 0.5007, 0.0857], ["Si", 0.7459, 0.7537, 0.0846], ["Si", 0.1335, 0.3825, 0.0463], ["Si", 0.3648, 0.1324, 0.038], ["Si", 0.1197, 0.8848, 0.0404], ["Si", 0.3713, 0.6214, 0.0418], ["Si", 0.6343, 0.3776, 0.0437], ["Si", 0.8656, 0.1249, 0.0462], ["Si", 0.623, 0.8762, 0.0362], ["Si", 0.8806, 0.6274, 0.045], ["Si", 0.0018, 0.2535, 0.0114], ["Si", 0.1973, 0.0465, 0.9956], ["Si", 0.0168, 0.7335, 0.9999], ["Si", 0.2215, 0.5247, 0.997], ["Si", 0.5167, 0.2486, 0.0009], ["Si", 0.721, 0.0404, 0.9974], ["Si", 0.491, 0.7411, 0.9967], ["Si", 0.8032, 0.4636, 0.0052], ["O", 0.4168, 0.7363, 0.7283], ["O", 0.2891, 0.8202, 0.8891], ["O", 0.9981, 0.9673, 0.4878], ["Si", 0.9514, 0.9807, 0.8532], ["Si", 0.4463, 0.3599, 0.6934], ["O", 0.5653, 0.6395, 0.966], ["O", 0.5686, 0.86, 0.6725], ["O", 0.1498, 0.6301, 0.7495], ["O", 0.4137, 0.6101, 0.8901], ["O", 0.3166, 0.1264, 0.8541], ["O", 0.2275, 0.2881, 0.4904], ["Si", 0.7466, 0.4781, 0.5859], ["O", 0.5825, 0.3884, 0.4889], ["O", 0.3795, 0.3859, 0.4412], ["Si", 0.9188, 0.6367, 0.5489], ["Si", 0.2451, 0.7839, 0.6142], ["Si", 0.308, 0.6863, 0.8665], ["O", 0.9659, 0.6603, 0.5987], ["Si", 0.8546, 0.0665, 0.6809], ["O", 0.6577, 0.729, 0.4724], ["O", 0.7715, 0.5181, 0.9562], ["O", 0.2708, 0.5431, 0.5548], ["O", 0.2199, 0.4054, 0.7838], ["O", 0.1856, 0.6564, 0.6291], ["Si", 0.207, 0.289, 0.6604], ["O", 0.6221, 0.4104, 0.5709], ["Si", 0.8828, 0.2552, 0.5544], ["O", 0.0915, 0.0188, 0.8421], ["O", 0.27, 0.9517, 0.7941], ["O", 0.1771, 0.153, 0.6426], ["Si", 0.1839, 0.4697, 0.8994], ["O", 0.0221, 0.538, 0.537], ["O", 0.4604, 0.6625, 0.5191], ["O", 0.5782, 0.4092, 0.6767], ["Si", 0.8784, 0.8852, 0.4981], ["Si", 0.8921, 0.745, 0.91], ["O", 0.4516, 0.9879, 0.9141], ["Si", 0.3416, 0.9012, 0.9292], ["O", 0.2982, 0.7795, 0.5658], ["O", 0.915, 0.6068, 0.8948], ["O", 0.3753, 0.4752, 0.7145], ["Hf", 0.6234, 0.0438, 0.5384], ["O", 0.9143, 0.3674, 0.99], ["O", 0.7645, 0.8062, 0.7568], ["Si", 0.7861, 0.1271, 0.9108], ["O", 0.2322, 0.9851, 0.9495], ["O", 0.7309, 0.5363, 0.6329], ["Si", 0.8767, 0.902, 0.7655], ["O", 0.4879, 0.1744, 0.8018], ["O", 0.2573, 0.4792, 0.947], ["O", 0.6561, 0.148, 0.4484], ["O", 0.6808, 0.1291, 0.7549], ["O", 0.3384, 0.7015, 0.8146], ["O", 0.3907, 0.8113, 0.967], ["O", 0.609, 0.1366, 0.9873], ["Hf", 0.3178, 0.5667, 0.7636], ["O", 0.7416, 0.7443, 0.9199], ["O", 0.7802, 0.823, 0.6323], ["O", 0.668, 0.1079, 0.8806], ["Hf", 0.0818, 0.0665, 0.6015], ["Si", 0.1178, 0.1956, 0.5048], ["O", 0.9004, 0.6057, 0.7572], ["Si", 0.5329, 0.1348, 0.7534], ["O", 0.2363, 0.6937, 0.4871], ["Si", 0.5135, 0.7, 0.473], ["O", 0.7444, 0.2289, 0.5329], ["O", 0.4466, 0.4617, 0.7985], ["O", 0.3545, 0.3099, 0.6565], ["Si", 0.6291, 0.5482, 0.6706], ["O", 0.9924, 0.285, 0.7714], ["Hf", 0.4191, 0.8673, 0.7794], ["O", 0.108, 0.1339, 0.4563], ["O", 0.5214, 0.915, 0.827], ["O", 0.1535, 0.1107, 0.5452], ["O", 0.9211, 0.7648, 0.524], ["O", 0.7795, 0.5852, 0.5517], ["O", 0.4774, 0.3306, 0.9594], ["O", 0.0033, 0.8223, 0.768], ["Si", 0.1355, 0.2957, 0.7612], ["O", 0.0569, 0.3983, 0.9014], ["O", 0.7205, 0.0392, 0.6613], ["O", 0.6317, 0.5233, 0.8945], ["Si", 0.6646, 0.9171, 0.6382], ["Si", 0.6757, 0.6166, 0.9322], ["Hf", 0.875, 0.4239, 0.901], ["Si", 0.4594, 0.7612, 0.6777], ["O", 0.6787, 0.6138, 0.7974], ["O", 0.1267, 0.8813, 0.6123], ["O", 0.9894, 0.2665, 0.518], ["O", 0.8702, 0.981, 0.8093], ["O", 0.5011, 0.5818, 0.4395], ["O", 0.5151, 0.332, 0.8617], ["O", 0.8604, 0.3793, 0.583], ["Si", 0.0179, 0.6909, 0.7429], ["O", 0.1834, 0.6013, 0.8742], ["O", 0.9576, 0.9972, 0.6507], ["O", 0.5325, 0.9871, 0.488], ["O", 0.9339, 0.8476, 0.8755], ["O", 0.3458, 0.8185, 0.6501], ["O", 0.9237, 0.1464, 0.5858], ["Si", 0.7579, 0.6548, 0.7563], ["O", 0.1337, 0.3844, 0.6301], ["O", 0.8816, 0.0036, 0.7278], ["O", 0.472, 0.2456, 0.7254], ["O", 0.7814, 0.965, 0.5239], ["Hf", 0.9574, 0.8026, 0.64], ["Hf", 0.1244, 0.5255, 0.591], ["Si", 0.6098, 0.3125, 0.5324], ["O", 0.6931, 0.6089, 0.7121], ["O", 0.6016, 0.9569, 0.5932], ["Hf", 0.6448, 0.4479, 0.8201], ["O", 0.4755, 0.0023, 0.7421], ["O", 0.1648, 0.2942, 0.7107], ["O", 0.0932, 0.1549, 0.985], ["Hf", 0.5067, 0.0637, 0.8606], ["O", 0.8028, 0.3962, 0.8458], ["O", 0.8382, 0.3438, 0.4482], ["Hf", 0.4588, 0.4395, 0.9091], ["Si", 0.3147, 0.6668, 0.5315], ["O", 0.2082, 0.1845, 0.7881], ["O", 0.5219, 0.1994, 0.542], ["O", 0.843, 0.8507, 0.4493], ["Hf", 0.3603, 0.3088, 0.8207], ["O", 0.9575, 0.7814, 0.9552], ["O", 0.9924, 0.7267, 0.693], ["O", 0.5126, 0.6344, 0.6572], ["O", 0.1193, 0.6299, 0.9861], ["O", 0.8026, 0.2672, 0.9251], ["Hf", 0.8188, 0.2468, 0.7518], ["O", 0.9062, 0.0902, 0.8831], ["O", 0.2916, 0.3857, 0.8762], ["Si", 0.2173, 0.0641, 0.8213], ["O", 0.7062, 0.3768, 0.7662], ["O", 0.4191, 0.8024, 0.4523], ["O", 0.8625, 0.212, 0.6914], ["O", 0.7847, 0.0271, 0.9505]]}, "definitions": "The barrier for holes is the channel's valence edge less the insulator's, and that for electrons is the insulator's conduction edge less the channel's. By our own rule, the glass's valence edge passes over one filled level for every 20 anions, which in oxides usually puts it 0.2 to 0.7 eV under the highest, and with nitrogen can put it further. Its conduction edge passes over up to as many empty levels that are spread over fewer than ten atoms.", "run_times": ["r²SCAN and HSE06 on the channel's crystal in our DFT code (8 atoms): 26 s on 16 vCPUs (Intel Xeon).", "melt, quench and vibrations of the glass with PET-MAD, 6 runs (111 atoms): 2,100 to 2,562 s each on 4 vCPUs (AMD EPYC).", "r²SCAN relaxation of the glass in our DFT code, 6 runs (111 atoms): 136 to 384 s each on 16 vCPUs (AMD EPYC, Intel Xeon).", "levels of the glass in our DFT code, once with HSE06 and twice with dielectric-dependent PBE0, 6 runs (111 atoms): 381 to 595 s each on 16 vCPUs (AMD EPYC, Intel Xeon).", "melt and quench of the insulator on the channel with PET-MAD, 10 runs (224 atoms): 524 to 1,527 s each on 16 vCPUs (AMD EPYC, Intel Xeon).", "r²SCAN relaxation of the stack in our DFT code, 10 runs (224 atoms): 107 to 235 s each on 16 vCPUs (AMD EPYC, Intel Xeon)."]}